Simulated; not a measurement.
{"formula": "Cs3Ta(O2)4", "space_group": "I-42m", "property": "lattice thermal conductivity", "of": {"temperature_K": 600}, "method": {"name": "the phonons' Boltzmann equation with three-phonon, four-phonon and isotope scattering, and wave-like tunnelling between branches, on forces from r²SCAN", "program": "The DFT code, phono3py 4.13 and FourPhonon 1.3, with our own scripts for the force constants", "known_error": "In our tests near 300 K, some in PBEsol, crystals that were too anharmonic for this method or had imaginary modes came out at 0.3 to 4 times the measured value."}, "notes": ["The crystal is taken as perfectly ordered, and any mixing of its elements on one kind of site, as in a solid solution, would usually lower the conductivity, and greatly if their masses differ widely.", "An element's sites are numbered in the order in which the structure lists them.", "Wavevectors q are in the reciprocal axes of the conventional cell.", "The values leave out spin–orbit coupling.", "The remaining notes are on the crystal's structure and ground state.", "In a wide-gap oxide of Ti, V, Nb, Ta, Mo or W, the gap in r²SCAN is typically 0 to 15% below the measured edge of absorption, by our tests."], "caution": "Some of these results are doubtful; see the notes after them.", "values": {"conductivity_W_per_m_K": null}, "structure": {"cell": {"a": 7.435, "c": 8.292}, "sites": [["Cs", "2a", 0, 0, 0], ["Cs", "4d", 0, 0.5, 0.25], ["Ta", "2b", 0, 0, 0.5], ["O", "8i", 0.1294, 0.1294, 0.3227], ["O", "8i", 0.1953, 0.1953, 0.4821]], "relaxed_in": "r²SCAN", "starting_structure": "a calculated one from the Materials Project"}, "ground_state": {"method": "r²SCAN", "program": "dft", "energy_above_hull_meV_per_atom": 102, "magnetic_order": "none"}, "notes_on_the_results": {"notes": ["The conductivity isn't settled, since at 600 K the calculated widths of its phonons are on average 19.5% of their frequencies, counting none as over 100%, and we trust this perturbation theory only up to 8%. Without four-phonon scattering, whose calculated rates are unsure once they are so high, the mean width would be 6.7%. The fitted force constants give no imaginary phonon.", "The solution itself came to 0.61 W/(m K), as a mean over directions. That and the figures below may be far off, and count as no values. In our tests, crystals that were too anharmonic mostly came out at 0.4 to 0.9 times their measured conductivities, but CuI at 4 times. The force constants were fitted to the forces in 118 randomly displaced supercells, with Born charges found by perturbation theory with r²SCAN.", "By direction, the solution came to 0.55 W/(m K) in the plane of a and b, and 0.74 along c.", "The heat capacity is 2.02 MJ/(m³ K). In displacements as large as classical thermal motion's, the cubic forces are 29% of the harmonic ones. The strongest bonds set that figure, which says little of a loosely held atom. Over all the modes, most of which carry little heat, the phonons' widths are on average 19.5% of their frequencies, and would be 6.7% without four-phonon scattering. Four-phonon collisions make 33% of the scattering of those that carry the heat.", "Half of the heat is carried by phonons below 29 cm⁻¹, and nine tenths below 83, in a spectrum that reaches 898 and whose widest gap runs from 569 to 873. Half is carried by free paths of over 2.5 nm, in modes that hold 0.99% of the heat capacity. Half is carried by phonons that are faster than 1.4 km/s, and half by those that live longer than 1.7 ps. These medians follow whichever modes still carry the heat, so more scattering can raise them.", "By frequency, in steps of 50 cm⁻¹ from zero, the shares of the heat are 77, 16, 1, 0, 1 and 1%, with 5% above 300. By branch, counted from the lowest at each wavevector, the first 6 carry 18, 28, 23, 6, 5 and 3%, and the other 30 together 18%.", "These are the 8 modes with the largest shares of the heat on this mesh of 686 wavevectors, each with its number of equivalent wavevectors, its frequency, speed and lifetime, and their joint share: branch 3 at q = (1/7, 0, 1/7), ×8, 26 cm⁻¹, 3.1 km/s, 3.8 ps, 5.6%; branch 3 at q = (1/7, 0, 0), ×4, 23 cm⁻¹, 3.4 km/s, 4.3 ps, 4.9%; branch 2 at q = (1/7, 1/7, 1/7), ×8, 20 cm⁻¹, 1.9 km/s, 6.0 ps, 3.1%; branch 2 at q = (1/7, 0, 1/7), ×8, 16 cm⁻¹, 1.8 km/s, 5.6 ps, 2.9%; branch 2 at q = (1/7, 1/7, 0), ×4, 18 cm⁻¹, 2.0 km/s, 8.7 ps, 2.7%; branch 3 at q = (1/7, 1/7, 1/7), ×8, 31 cm⁻¹, 2.7 km/s, 2.2 ps, 2.2%; branch 3 at q = (0, 0, 1/7), ×2, 17 cm⁻¹, 2.8 km/s, 6.6 ps, 2.1%; branch 2 at q = (2/7, 1/7, 1/7), ×16, 26 cm⁻¹, 1.9 km/s, 2.4 ps, 2.1%. The modes nearest Γ also stand for the longer waves that the mesh misses, so their shares, and those of the lowest frequencies, depend on the mesh. The four-phonon rates are sampled at random, so the lifetime and share of a mode that is scattered mostly that way can be far off.", "It would be 22% higher without four-phonon scattering, the same with one isotope of each element, and the same by relaxation times. Tunnelling between modes gives 65% of it, or 0.40 W/(m K), which is left out of the shares of the heat above. Our own correction for the longest sound waves, which phono3py's mesh samples poorly, gives 4% of the conductivity. In grains of 100 nm, whose walls scatter every phonon, it is 0.60 W/(m K), or 98% as much. That includes 0.40 W/(m K) of tunnelling, which was calculated again with the walls' scattering added to the modes' widths. Of the heat in those grains, tunnelling aside, half is carried below 31 cm⁻¹ and nine tenths below 85, and the lowest three branches carry 66%. With tunnelling, the conductivity within such a grain is 0.54 W/(m K) along a, 0.54 along b and 0.72 along c. Tunnelling isn't calculated again for the mean values without four-phonon scattering and with one isotope of each element, but is held at 0.40 W/(m K).", "By the fitted force constants, the lowest optical mode at Γ is 40 cm⁻¹, moving the atoms mostly along c, with 75% of its kinetic energy on Cs (62% on Cs2 and 13% on Cs1), 14% on Ta and 11% on O; and the lowest mode of the waves that double the cell, at the zone-boundary point q = (0, 0, 1), is 23 cm⁻¹, moving the atoms mostly along c, with 96% of its kinetic energy on Cs (96% on Cs2). Under 40 cm⁻¹ the fit can be off by tens of cm⁻¹, and can hide a weak instability. A mode can be low because its atoms are heavy, so these shares needn't show which atom is held most loosely.", "At 600 K its phonons are strongly damped. Heat then also shifts their frequencies, which is left out, and can change the value by a third or more.", "A separate calculation of its harmonic spectrum, by frozen waves, found no imaginary mode at its own wavevectors."]}, "run_times": {"this_property": ["Drawing of randomly displaced supercells: 3 s on 4 vCPUs (Intel Xeon).", "r²SCAN single point, 121 runs: from 7 s (36 atoms, 4 k-points) to 71 s (60 atoms, 4 k-points) on 4 vCPUs, summing to 38 min.", "r²SCAN single point (36 atoms, 12 k-points): 8 s on 16 vCPUs (AMD EPYC).", "r²SCAN DFPT permittivity and Born charges with their ground state (12 atoms, 45 k-points, further k-points of its own for the field's response): 7 s on 16 vCPUs (AMD EPYC).", "phono3py and FourPhonon, phonon Boltzmann transport with three-phonon scattering and randomly sampled four-phonon processes, after a fit of force constants to given forces (12 atoms, 686 three-phonon q-points): 3.1 min on 16 vCPUs (AMD EPYC).", "Together these used 3.4 vCPU-hours."]}}